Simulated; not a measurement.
{"step": "ScCp3* → Sc(cyclo[CCHCHCHCH])Cp2* + H*", "covered_by": "H*, 14 in the cell, or 6.9 a nm²", "abbreviations": {"Cp": "cyclopentadienyl, C5H5"}, "face": "Al₃Sc(111)", "about": "Part of a network of reactions for the thermal atomic layer deposition of Al3Sc on itself. The slab was cut from the crystal at rev-vdW-DF2's lattice (a = 4.094 Å), and is 7.3 Å thick, with its lowest 50% of atoms held and Al and Sc outermost. In rev-vdW-DF2 it had the lowest surface energy of 9 endings of 5 low-index faces that aren't polar, each in its smallest cell, at chemical potentials midway between those of the film's equilibria with its two neighbouring solids. In rev-vdW-DF2's tests of this slab with Cl, CO and an adatom, a finer k-mesh than the energies' moved an energy of adsorption by up to 0.03 eV (2.3%), a wider cell (where the site was the same) by 0.04 eV (2.8%), and more held layers by 0.11 eV (7.6%), where the percentages are of those energies' mean size.", "method": "Plane-wave PAW DFT in our DFT code. rev-vdW-DF2 made the structures and vibrations, from starts that learned potentials proposed, and r²SCAN+rVV10, optB88-vdW and RPBE are single points on those structures. optB88-vdW is close kin to rev-vdW-DF2, so their agreement shows little. RPBE has no dispersion, so it binds large fragments too weakly, to the slab and to each other. A star marks what is adsorbed. Energies are electronic, with no zero-point energy unless they say so. PET-MAD ran with D3 dispersion. The slab is Al84Sc28, with its lowest 56 atoms held, in a cell of 2.03 nm² by 27.5 Å, with a dipole correction. Its k-mesh is 2×2 shifted for structures and 2×2 shifted for energies, which are extrapolated from a Gaussian smearing of 0.2 eV. Each energy had a search for lower electronic states. rev-vdW-DF2's also tested for a magnet, and the other methods have spin only where it found one. In a bond or a structure the slab's atoms are marked (s) and the layer's (l), and z is from the slab's highest atom under the layer alone. Atoms count as bonded within 1.22 times the sum of their covalent radii plus 0.1 Å, and hollows of different stacking aren't told apart. Wavenumbers are with the slab held still, so by the reduced mass the stretch of a bond to one of its atoms is too low, by up to about half where that atom is much the lighter. The layer is held still too, so the stretch of a heavy atom's bond to one of its light atoms can be several times too low. The layer's copies are spectators, and whatever the equation names is added to them. Every structure has that same count, which stay whole on the slab but are arranged anew, and its energy is taken against the layer alone, as its own search arranged it, which needn't be the lowest way. What is added can squeeze the spectators into the rest of a small cell, which can cost more than on a wide face at this coverage. Only a metal atom that is added, bare or in a complex, may bond to spectators, and not if one of its ligands is their like. Any other bond to one counts as another species, and so as another step. Whether such a layer would form, or last at a process's temperature, isn't tested here. Each reactant and product is at its lowest found, in a cell of its own with the whole layer. But ScCp3* was sought by landing the free molecule, so a lower form may lie behind a barrier. A path may pass through such a form, and the values still count from the given one.", "the_layer_alone_in_rev-vdW-DF2": {"copies_by_their_bonds": {"H to 2 Al and 1 Sc": 14}}, "search": "The learned potential PET-MAD began 18 scans and 40 guesses with the bonds half made, tried tops in 64 further arrangements of the spectators, and refined the lowest. DFT tried 3 of its lowest paths, and a lower one may exist. Moves between sites, of the spectators too, are taken to be faster than the step.", "known_errors": ["Against 15 barriers of small molecules on Ru, Rh, Ir and NiAl, derived from measurements (three are those of functionals that match molecular beams, one of them RPBE), the mean absolute error was 0.41 eV (46% of the mean size) in rev-vdW-DF2, 0.50 (55%) in r²SCAN+rVV10, 0.35 (39%) in optB88-vdW and 0.16 (18%) in RPBE. On average rev-vdW-DF2 put the 7 from the gas 0.56 eV (77%) too low, the 5 splittings on the surface 0.29 eV (31%) too low and the 3 recombinations 0.28 eV (22%) too high. In rev-vdW-DF2, 29 differences between them of over 0.2 eV (0.87 on average) were 58% off, and 86% had the right sign. So rev-vdW-DF2 missed our pass mark (0.2 eV and 25%, with differences under 50% off and 85% right in sign). RPBE met it. Trends between faces are barely tested. No measured case had a halogen, a precursor or a large ligand, or was on Mo or a silicide.", "In all 26 whole reactions that were checked against tabulated enthalpies (of metal halides, carbonyls and RuO₄), all four methods put the way from the gaseous precursor to the film too far uphill, by a mean 1.6 to 1.9 eV a molecule (47% to 57% of the mean size). Their spread doesn't show this error, and how it's shared among the steps is unknown.", "That check is of clean faces. Among spectators only two values were checked, water's binding among O on Ru and CO's barrier to burning among O on Rh (with 0.44 of a layer, against the measured 0.5), and the mean absolute error was 0.18 eV (20% of the mean size) in rev-vdW-DF2, 0.33 (37%) in r²SCAN+rVV10, 0.18 (21%) in optB88-vdW and 0.27 (30%) in RPBE. These are too few for a pass.", "A lower arrangement may exist. A fragment that is no step's reactant has seldom had such a start.", "Of 161 random states and tops on covered faces, a search twice as long from another seed found one lower by over 0.1 eV for 29 (18%), by 1.12 eV at most, and only a higher one for 25. It found one for 1 of the 2 that had none.", "In 14 random cases with no spin in the narrower cells, VASP's r²SCAN+rVV10 gave the saddles' heights over their two ends within 0.008 eV of this program's on average (1.0% of their mean size), and 0.04 eV at worst."], "outcome": "On the lowest proposed path DFT couldn't converge this step's saddle, so the barrier is only an estimate, which may be too high or too low. The top is no stationary point: DFT relaxed it with its reacting coordinates held where PET-MAD's path was highest, and with springs on any other bond within the adsorbate that was about to part. ", "top_above_the_reactants_eV": {"clean": {"r²SCAN+rVV10": 1.09, "optB88-vdW": 1.02, "RPBE": 1.16}}, "top_above_the_free_molecule_eV": {"clean": {"r²SCAN+rVV10": -0.38, "optB88-vdW": -0.49, "RPBE": 0.93}}, "in_rev-vdW-DF2": {"apart": {"ScCp3*": "C to 1 Sc (×5)", "H*": "H to 2 Al and 1 Sc"}, "at_the_top": {"bonds_to_the_slab_Å": {"C22–Sc(s)": [2.52], "C24–Sc(s)": [2.52], "C26–Sc(s)": [2.42], "C28–Sc(s)": [2.44], "H29–Al(s)": [1.93], "H29–Sc(s)": [2.17], "C30–Sc(s)": [2.43]}, "own_bonds_Å": {"Sc1–C2": 2.48, "Sc1–C4": 2.48, "C2–C4": 1.42, "Sc1–C6": 2.49, "C4–C6": 1.42, "Sc1–C8": 2.49, "C6–C8": 1.41, "Sc1–C10": 2.48, "C2–C10": 1.42, "C8–C10": 1.42, "Sc1–C12": 2.49, "Sc1–C14": 2.49, "C12–C14": 1.42, "Sc1–C16": 2.5, "C14–C16": 1.42, "Sc1–C18": 2.5, "C16–C18": 1.41, "Sc1–C20": 2.49, "C12–C20": 1.42, "C18–C20": 1.42, "C22–C24": 1.42, "C24–C26": 1.42, "Sc1–C28": 2.31, "C26–C28": 1.45, "C22–C30": 1.42, "C28–C30": 1.45}, "bader_charge_e": -0.94, "bader_charges_e": {"Sc1": 1.7, "C2": -0.13, "C4": -0.15, "C6": -0.14, "C8": -0.18, "C10": -0.16, "C12": -0.14, "C14": -0.15, "C16": -0.14, "C18": -0.17, "C20": -0.16, "C22": -0.15, "C24": -0.16, "C26": -0.19, "C28": -0.43, "C30": -0.18}, "work_function_eV": {"the_layer_alone": 4.2, "with_it": 3.93}, "wavenumbers_cm-1": "799i 23 39 50 60 67 79 83 111 118 163 188 213 227 228 233 249 289 304 320 370 391 584 598 601 605 609 621 677 760 766 769 772 774 780 781 794 817 825 830 831 833 835 835 863 869 872 876 885 972 1002 1004 1008 1008 1013 1028 1045 1049 1053 1056 1062 1098 1125 1127 1140 1246 1250 1264 1327 1356 1360 1361 1365 1382 1396 1425 1428 1430 1432 3086 3102 3103 3105 3115 3118 3127 3131 3132 3136 3143 3146 3152 3156", "to_the_nearest_spectators_Å": ["H9–H(l) 2.03", "H25–H(l) 2.73", "H25–H(l) 2.92"]}}, "doubts": ["The barrier to getting through the layer from the gas has no estimate here, and may be what limits this step.", "Some of these results are doubtful; see the notes after them."], "notes_on_the_results": {"doubts": ["ScCp3*, with the layer, moves an atom of the slab by about 1.11 Å, so it doesn't simply lie on the face as that was cut.", "The top, with the layer, moves an atom of the slab by about 0.96 Å, so it doesn't simply lie on the face as that was cut."]}, "run_times": ["a search for a fragment's layers with the learned potential PET-MAD (160 atoms): 3,886 s on 16 vCPUs (AMD EPYC).", "anneals by molecular dynamics, and relaxations with a learned potential, and not DFT (126 atoms): 134 s on one shared H100.", "relaxations with a learned potential, and not DFT (126 atoms): 1 s on one shared H100.", "rev-vdW-DF2 relaxation of a slab in our DFT code, 5 runs (126 atoms): 63 to 153 s each on 16 vCPUs (AMD EPYC, Intel Xeon).", "rev-vdW-DF2 single point on a slab in our DFT code, with a search for lower electronic states, 4 runs (126 to 157 atoms): 46 to 339 s each on 16 vCPUs (AMD EPYC, Intel Xeon).", "a search for a fragment's poses with the learned potential PET-MAD (143 atoms): 1,975 s on 16 vCPUs (AMD EPYC).", "a search for a step's saddles with the learned potential PET-MAD, 2 runs (143 to 157 atoms): 2,755 to 4,024 s each on 16 vCPUs (AMD EPYC).", "a search for a fragment's poses among spectators with the learned potential PET-MAD (157 atoms): 714 s on 16 vCPUs (AMD EPYC).", "rev-vdW-DF2 search for a saddle and its ends in our DFT code, with the learned potential PET-MAD choosing the steps (157 atoms): 5,105 s on 16 vCPUs (Intel Xeon).", "r²SCAN+rVV10 single point on a slab in our DFT code, with a search for lower electronic states, 2 runs (126 to 157 atoms): 152 to 267 s each on 16 vCPUs (AMD EPYC, Intel Xeon).", "optB88-vdW single point on a slab in our DFT code, with a search for lower electronic states, 2 runs (126 to 157 atoms): 50 to 71 s each on 16 vCPUs (AMD EPYC, Intel Xeon).", "RPBE single point on a slab in our DFT code, with a search for lower electronic states, 2 runs (126 to 157 atoms): 40 to 64 s each on 16 vCPUs (AMD EPYC, Intel Xeon).", "rev-vdW-DF2 force constants of an adsorbate by finite differences in our DFT code, 6 runs (157 atoms): 744 to 1,931 s each on 16 vCPUs (AMD EPYC, Intel Xeon)."]}